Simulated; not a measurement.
{"material": "amorphous Hf₆₂Al₃₈ oxynitride with 40% N", "family": "amorphous high-κ oxides", "design": {"base": "Al", "second": "Hf", "second_percent": 62, "third": null, "third_percent": 0, "fourth": null, "fourth_percent": 0, "nitrogen": 40}, "nominal_atomic_percent": {"Al": 15.15, "Hf": 24.72, "N": 24.05, "O": 36.08}, "method": "One cell of this glass, which learned potentials quenched from the melt and DFT then relaxed. One cell's values scatter about the glass's. Springs kept the hot anions from pairing. So fast a quench leaves more disorder than a real glass has, and the composition may really crystallise or unmix. VASP then calculated the cells in r²SCAN+rVV10 at one k-point, without spin. A cell counts as relaxed if no force is over 0.15 eV/Å. A learned potential proposes how the ions follow a strain or a field, and directions in which it slides are pinned. That can leave one cell's modulus a fifth too high. The moduli are Voigt's averages, an upper bound. Neighbours are counted within 1.32 times the cation's usual distance to its three nearest anions, and their means are over the cations. The mean bond length averages each kind of bond's median. The formation energy is from the elements' crystals and molecules, whose runs had their own cutoff and k-meshes, with no correction. The electrons' responses are plain r²SCAN's. The spectrum is of independent electrons on a finer mesh, with the empty bands raised by HSE06's shift. Tauc's line is fitted where α is 30,000 to 200,000 per cm, and no gap is given where it ends well below the cells' lowest transitions. The index is at 633 nm, from ε∞ in a finite field, with that spectrum's dispersion.", "check_against_measurements": {"summary": "Against measurements on dense films and bulk glasses of oxides and oxynitrides, this method's mean error, and its root-mean-square error in a change, were: density 1% low and 5% (45 cases); Young's modulus 18% low and 21% (29 cases); index 1% high and 3% (34 cases); dielectric constant κ 3% low and 37% (76 cases); Tauc gap 13% low and 23% (31 cases, and 1 with no value). Over amorphous materials of all sorts, they were 1% high and 2% for 50 bond lengths, and 1% high and 13% for 53 coordination numbers. No formation energy or thermal conductivity was compared.", "properties": {"density": {"bar": "met", "least_change_taken_as_resolved": "12%"}, "Young's modulus": {"bar": "missed, with an error in a change of 21% (23% among films), against a bar of 11% and 64% for predicting no change", "least_change_taken_as_resolved": "26%"}, "refractive index": {"bar": "missed, with an error in a change of 4.1% among films, against a bar of 3.5% and 19% for predicting no change", "least_change_taken_as_resolved": "7%"}, "dielectric constant κ": {"bar": "missed, with an error in a change of 37% (45% among films), against a bar of 15% and 90% for predicting no change", "least_change_taken_as_resolved": "57%"}, "Tauc gap": {"bar": "missed, with an error in a change of 23%, against a bar of 9% and 39% for predicting no change", "least_change_taken_as_resolved": "26%"}, "mean bond length": {"bar": "missed, with an error in a change of 2.7% among films, against a bar of 2% and 22% for predicting no change", "least_change_taken_as_resolved": "4%"}, "mean coordination number": {"bar": "missed, with an error in a change of 13% (15% among films), against a bar of 10% and 69% for predicting no change", "least_change_taken_as_resolved": "17%"}}}, "atoms_in_the_cell": {"Al": 15, "Hf": 24, "N": 23, "O": 36}, "density_g_per_cm3": 7.957, "youngs_modulus_gpa": 164.801, "mean_coordination": 5.436, "mean_bond_length_angstrom": 2.04, "formation_energy_ev_per_atom": -2.71, "static_dielectric_constant": 19.136, "refractive_index": 2.245, "tauc_gap_ev": 3.605, "bulk_modulus_gpa": 155.796, "shear_modulus_gpa": 62.25, "electronic_dielectric_constant": 4.812, "hse06_gap_between_levels_at_gamma_ev": 3.619, "failures": [], "structure_from_the_learned_potential": {"cubic_cell_side_angstrom": 10.554, "positions_angstrom": {"Al": [[3.448, 4.79, 1.665], [6.085, 4.836, 0.369], [2.752, 9.37, 2.133], [1.497, 9.234, 8.994], [6.108, 6.612, 5.806], [2.35, 2.512, 6.457], [7.321, 4.098, 6.448], [2.86, 10.22, 5.251], [8.979, 5.482, 2.732], [4.8, 4.83, 7.688], [0.282, 6.944, 8.243], [10.466, 1.43, 8.402], [7.805, 7.071, 0.941], [7.658, 10.554, 8.358], [9.476, 8.907, 9.161]], "Hf": [[2.847, 7.276, 6.723], [1.189, 7.52, 3.623], [6.274, 4.297, 3.334], [4.448, 10.198, 7.922], [5.969, 2.59, 9.229], [5.413, 1.829, 5.866], [0.433, 6.249, 0.833], [7.096, 7.405, 8.586], [2.334, 4.71, 9.026], [9.014, 4.447, 9.285], [5.51, 7.35, 2.456], [0.754, 3.77, 2.963], [8.184, 1.423, 3.919], [2.681, 1.263, 10.337], [9.151, 9.056, 2.86], [1.017, 0.726, 3.134], [10.132, 9.297, 6.16], [4.337, 1.666, 2.741], [0.023, 4.296, 6.063], [4.122, 7.452, 10.019], [6.572, 9.555, 5.246], [7.089, 10.334, 0.826], [3.295, 4.857, 4.495], [9.037, 2.51, 1.019]], "N": [[7.187, 5.728, 2.191], [7.761, 9.123, 9.665], [7.233, 8.592, 1.956], [2.826, 0.555, 1.642], [4.469, 5.666, 3.004], [0.407, 8.063, 9.896], [5.925, 6.716, 0.142], [6.289, 0.192, 7.093], [8.664, 0.486, 1.932], [1.711, 3.587, 5.019], [3.5, 6.322, 8.384], [7.42, 3.696, 10.313], [8.506, 9.998, 4.727], [9.882, 4.454, 1.412], [1.229, 8.422, 7.329], [5.798, 0.616, 4.189], [0.755, 9.332, 2.456], [9.47, 10.468, 7.907], [3.508, 1.042, 6.545], [5.915, 3.252, 7.328], [1.548, 5.756, 2.543], [8.908, 4.273, 7.292], [9.558, 7.128, 2.03]], "O": [[2.196, 6.514, 5.031], [4.459, 5.777, 5.983], [1.204, 0.461, 9.209], [10.103, 7.889, 4.659], [1.01, 5.671, 7.149], [3.207, 3.788, 7.43], [4.882, 4.324, 9.537], [0.396, 5.39, 9.454], [6.949, 5.236, 5.058], [3.921, 8.257, 1.425], [8.459, 6.367, 9.931], [3.16, 9.354, 9.484], [5.087, 3.742, 1.51], [2.792, 3.395, 2.573], [2.875, 8.872, 3.856], [9.249, 7.682, 7.78], [5.549, 0.86, 1.378], [4.419, 1.199, 9.328], [7.384, 2.707, 5.244], [2.359, 3.153, 10.263], [6.941, 8.009, 6.601], [3.848, 9.002, 6.307], [5.331, 8.456, 8.68], [9.82, 2.528, 9.646], [0.725, 2.521, 7.248], [9.841, 4.845, 4.196], [7.663, 2.96, 2.585], [5.823, 7.803, 4.402], [4.729, 3.217, 4.401], [1.008, 10.35, 5.27], [2.834, 5.787, 0.271], [2.84, 1.011, 4.042], [6.387, 5.766, 7.547], [10.111, 2.012, 4.035], [7.329, 1.114, 9.688], [0.469, 2.093, 1.696]]}}, "structure_relaxed_by_dft": {"cubic_cell_side_angstrom": 10.525, "positions_angstrom": {"Al": [[3.373, 4.819, 1.697], [6.041, 4.811, 0.399], [2.727, 9.311, 2.138], [1.499, 9.211, 8.975], [6.108, 6.616, 5.791], [2.339, 2.505, 6.416], [7.311, 4.124, 6.443], [2.859, 10.192, 5.245], [8.95, 5.442, 2.702], [4.792, 4.834, 7.667], [0.295, 6.931, 8.223], [10.45, 1.436, 8.369], [7.788, 7.034, 0.945], [7.646, 0.035, 8.35], [9.447, 8.89, 9.14]], "Hf": [[2.853, 7.257, 6.685], [1.148, 7.465, 3.598], [6.28, 4.258, 3.351], [4.443, 10.168, 7.906], [5.946, 2.592, 9.215], [5.388, 1.848, 5.853], [0.442, 6.221, 0.811], [7.075, 7.388, 8.576], [2.34, 4.67, 8.983], [9.0, 4.438, 9.274], [5.498, 7.313, 2.456], [0.739, 3.714, 2.939], [8.154, 1.425, 3.91], [2.688, 1.205, 10.306], [9.111, 9.009, 2.863], [1.037, 0.697, 3.153], [10.088, 9.26, 6.161], [4.305, 1.695, 2.718], [0.029, 4.316, 6.032], [4.107, 7.424, 9.992], [6.543, 9.539, 5.234], [7.045, 10.299, 0.829], [3.28, 4.84, 4.498], [8.995, 2.459, 0.986]], "N": [[7.157, 5.695, 2.185], [7.731, 9.119, 9.634], [7.224, 8.558, 1.941], [2.797, 0.531, 1.663], [4.465, 5.642, 3.013], [0.41, 8.033, 9.871], [5.913, 6.69, 0.126], [6.28, 0.219, 7.08], [8.629, 0.471, 1.937], [1.688, 3.57, 4.982], [3.505, 6.303, 8.346], [7.386, 3.712, 10.28], [8.483, 9.978, 4.725], [9.853, 4.425, 1.372], [1.248, 8.411, 7.316], [5.801, 0.642, 4.156], [0.743, 9.279, 2.451], [9.444, 10.46, 7.88], [3.492, 1.027, 6.54], [5.914, 3.249, 7.313], [1.597, 5.709, 2.51], [8.911, 4.27, 7.276], [9.549, 7.088, 2.043]], "O": [[2.155, 6.485, 5.013], [4.461, 5.796, 5.958], [1.192, 0.457, 9.186], [10.04, 7.857, 4.653], [1.042, 5.673, 7.134], [3.22, 3.803, 7.338], [4.836, 4.301, 9.504], [0.409, 5.371, 9.415], [6.946, 5.25, 5.046], [3.894, 8.196, 1.434], [8.464, 6.372, 9.915], [3.154, 9.356, 9.499], [5.053, 3.716, 1.531], [2.773, 3.364, 2.558], [2.85, 8.843, 3.866], [9.234, 7.678, 7.744], [5.494, 0.878, 1.326], [4.416, 1.192, 9.288], [7.334, 2.749, 5.198], [2.343, 3.096, 10.193], [6.913, 8.007, 6.6], [3.868, 8.982, 6.276], [5.309, 8.437, 8.664], [9.787, 2.521, 9.601], [0.738, 2.545, 7.24], [9.816, 4.837, 4.166], [7.647, 2.943, 2.552], [5.832, 7.783, 4.385], [4.696, 3.221, 4.403], [1.001, 10.31, 5.251], [2.818, 5.763, 0.244], [2.853, 1.026, 4.049], [6.394, 5.743, 7.524], [10.078, 2.005, 4.027], [7.34, 1.143, 9.703], [0.441, 2.047, 1.698]]}}, "run_times": ["melt and quench on the learned potential PET-MAD-S 1.6 (with VASP's single points, to correct its pressure), 6 runs (98 to 103 atoms): 3,228 to 7,505 s each on 4 vCPUs (AMD EPYC, Intel Xeon).", "r²SCAN+rVV10 relaxation in VASP, 6 runs (98 to 103 atoms): 391 to 575 s each on 16 vCPUs (AMD EPYC).", "r²SCAN response to a field in VASP, 4 runs (98 to 103 atoms): 714 to 1,547 s each on 16 vCPUs (AMD EPYC, Intel Xeon).", "r²SCAN+rVV10 force constants in VASP, 4 runs (98 to 103 atoms): 520 to 853 s each on 16 vCPUs (AMD EPYC, Intel Xeon).", "r²SCAN+rVV10 elastic constants in VASP, 6 runs (98 to 103 atoms): 866 to 2,232 s each on 16 vCPUs (AMD EPYC).", "HSE06 levels in VASP, 4 runs (98 to 103 atoms): 143 to 250 s each on 16 vCPUs (AMD EPYC, Intel Xeon).", "r²SCAN optical spectrum in VASP, 4 runs (98 to 103 atoms): 778 to 1,155 s each on 16 vCPUs (AMD EPYC)."]}